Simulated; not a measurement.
{"material": "amorphous Zr₅₄Si₄₆ oxynitride with 13% N", "family": "amorphous high-κ oxides", "design": {"base": "Zr", "second": "Si", "second_percent": 46, "third": null, "third_percent": 0, "fourth": null, "fourth_percent": 0, "nitrogen": 13}, "nominal_atomic_percent": {"N": 8.48, "O": 56.77, "Si": 15.98, "Zr": 18.76}, "method": "One cell of this glass, which learned potentials quenched from the melt and DFT then relaxed. One cell's values scatter about the glass's. Springs kept the hot anions from pairing. So fast a quench leaves more disorder than a real glass has, and the composition may really crystallise or unmix. VASP then calculated the cells in r²SCAN+rVV10 at one k-point, without spin. A cell counts as relaxed if no force is over 0.15 eV/Å. A learned potential proposes how the ions follow a strain or a field, and directions in which it slides are pinned. That can leave one cell's modulus a fifth too high. The moduli are Voigt's averages, an upper bound. Neighbours are counted within 1.32 times the cation's usual distance to its three nearest anions, and their means are over the cations. The mean bond length averages each kind of bond's median. The formation energy is from the elements' crystals and molecules, whose runs had their own cutoff and k-meshes, with no correction. The electrons' responses are plain r²SCAN's. The spectrum is of independent electrons on a finer mesh, with the empty bands raised by HSE06's shift. Tauc's line is fitted where α is 30,000 to 200,000 per cm, and no gap is given where it ends well below the cells' lowest transitions. The index is at 633 nm, from ε∞ in a finite field, with that spectrum's dispersion.", "check_against_measurements": {"summary": "Against measurements on dense films and bulk glasses of oxides and oxynitrides, this method's mean error, and its root-mean-square error in a change, were: density 1% low and 5% (45 cases); Young's modulus 18% low and 21% (29 cases); index 1% high and 3% (34 cases); dielectric constant κ 3% low and 37% (76 cases); Tauc gap 13% low and 23% (31 cases, and 1 with no value). Over amorphous materials of all sorts, they were 1% high and 2% for 50 bond lengths, and 1% high and 13% for 53 coordination numbers. No formation energy or thermal conductivity was compared.", "properties": {"density": {"bar": "met", "least_change_taken_as_resolved": "12%"}, "Young's modulus": {"bar": "missed, with an error in a change of 21% (23% among films), against a bar of 11% and 64% for predicting no change", "least_change_taken_as_resolved": "26%"}, "refractive index": {"bar": "missed, with an error in a change of 4.1% among films, against a bar of 3.5% and 19% for predicting no change", "least_change_taken_as_resolved": "7%"}, "dielectric constant κ": {"bar": "missed, with an error in a change of 37% (45% among films), against a bar of 15% and 90% for predicting no change", "least_change_taken_as_resolved": "57%"}, "Tauc gap": {"bar": "missed, with an error in a change of 23%, against a bar of 9% and 39% for predicting no change", "least_change_taken_as_resolved": "26%"}, "mean bond length": {"bar": "missed, with an error in a change of 2.7% among films, against a bar of 2% and 22% for predicting no change", "least_change_taken_as_resolved": "4%"}, "mean coordination number": {"bar": "missed, with an error in a change of 13% (15% among films), against a bar of 10% and 69% for predicting no change", "least_change_taken_as_resolved": "17%"}}}, "known_limit": "In the comparison with measurements, five of nine films with much La or Zr had a calculated κ of 1.6 to 1.8 times the measured one, though two of LaLuO₃ had a third too little. So a rise in κ that comes from adding either may not be real.", "atoms_in_the_cell": {"N": 8, "O": 56, "Si": 16, "Zr": 18}, "density_g_per_cm3": 4.058, "youngs_modulus_gpa": 103.075, "mean_coordination": 5.0, "mean_bond_length_angstrom": 1.937, "formation_energy_ev_per_atom": -3.031, "bulk_modulus_gpa": 88.249, "shear_modulus_gpa": 39.482, "failures": [], "structure_from_the_learned_potential": {"cubic_cell_side_angstrom": 10.837, "positions_angstrom": {"N": [[9.059, 6.472, 5.146], [4.781, 8.849, 7.478], [3.212, 0.095, 2.882], [7.145, 8.017, 3.52], [0.987, 9.301, 3.032], [0.792, 3.101, 1.536], [0.638, 2.69, 8.668], [10.765, 5.05, 7.266]], "O": [[6.876, 9.558, 8.788], [8.827, 2.822, 9.831], [5.391, 10.045, 3.689], [0.685, 10.541, 9.574], [8.18, 10.057, 2.175], [9.762, 8.075, 7.772], [7.768, 3.308, 5.491], [9.007, 0.471, 8.573], [2.545, 9.645, 0.634], [2.561, 7.237, 2.429], [6.535, 5.411, 4.16], [2.528, 1.599, 9.874], [4.851, 1.892, 0.56], [4.17, 3.013, 4.253], [4.694, 1.984, 7.295], [1.998, 0.388, 7.504], [5.648, 9.639, 0.798], [9.94, 3.943, 3.475], [3.771, 6.365, 0.28], [1.658, 4.114, 3.827], [4.636, 0.06, 9.194], [0.336, 1.344, 3.711], [0.403, 5.732, 1.951], [6.81, 1.19, 2.589], [3.904, 10.652, 5.779], [7.779, 0.686, 0.065], [6.431, 0.941, 5.568], [9.351, 1.654, 1.96], [8.84, 8.511, 10.797], [3.059, 8.689, 4.574], [9.071, 7.208, 2.208], [0.215, 2.652, 6.067], [6.645, 1.649, 8.753], [8.74, 5.855, 10.184], [9.283, 8.979, 4.347], [6.955, 9.369, 6.123], [5.315, 7.349, 5.35], [5.116, 6.952, 2.475], [0.649, 8.066, 10.538], [4.531, 6.26, 8.667], [3.619, 4.731, 2.25], [0.76, 9.316, 6.073], [2.458, 4.114, 6.951], [5.774, 4.599, 10.16], [3.378, 4.044, 9.812], [3.585, 5.566, 4.707], [0.392, 5.075, 10.227], [5.5, 4.635, 6.578], [9.0, 0.593, 4.828], [6.914, 6.986, 7.352], [0.833, 0.474, 1.316], [7.976, 4.719, 7.94], [0.885, 7.021, 4.537], [6.33, 7.47, 10.45], [2.764, 8.907, 9.083], [2.215, 7.194, 6.928]], "Si": [[5.949, 6.871, 3.886], [0.901, 3.646, 7.157], [3.262, 4.272, 3.797], [0.142, 1.674, 2.121], [3.736, 6.307, 1.902], [4.331, 5.34, 9.987], [1.902, 10.291, 2.008], [3.859, 10.118, 4.248], [8.769, 7.486, 3.832], [8.087, 1.459, 9.474], [1.825, 7.961, 3.677], [6.021, 8.127, 6.61], [0.483, 4.329, 2.715], [1.613, 9.291, 10.165], [1.377, 1.051, 8.805], [8.071, 0.758, 1.636]], "Zr": [[5.731, 0.073, 7.297], [5.028, 0.416, 1.818], [2.647, 9.318, 6.958], [9.711, 4.388, 8.974], [7.296, 8.355, 1.291], [10.832, 6.967, 6.39], [1.551, 3.448, 10.489], [6.931, 5.932, 9.175], [3.603, 5.715, 6.689], [7.384, 10.235, 4.298], [5.558, 2.815, 5.686], [9.561, 2.562, 4.822], [10.776, 10.272, 4.577], [4.966, 8.907, 9.595], [7.582, 5.298, 5.948], [8.886, 9.347, 8.958], [4.608, 2.072, 9.464], [10.27, 6.73, 0.524]]}}, "structure_relaxed_by_dft": {"cubic_cell_side_angstrom": 10.824, "positions_angstrom": {"N": [[9.057, 6.475, 5.154], [4.773, 8.834, 7.482], [3.177, 0.108, 2.9], [7.126, 7.999, 3.522], [0.962, 9.285, 3.047], [0.778, 3.106, 1.539], [0.639, 2.691, 8.648], [10.745, 5.017, 7.24]], "O": [[6.874, 9.538, 8.783], [8.844, 2.801, 9.826], [5.375, 10.048, 3.674], [0.682, 10.534, 9.566], [8.162, 10.053, 2.183], [9.738, 8.001, 7.805], [7.774, 3.307, 5.521], [9.005, 0.463, 8.512], [2.536, 9.65, 0.646], [2.579, 7.262, 2.427], [6.56, 5.392, 4.183], [2.521, 1.605, 9.853], [4.869, 1.914, 0.526], [4.197, 2.993, 4.191], [4.699, 1.995, 7.263], [1.983, 0.376, 7.48], [5.635, 9.671, 0.805], [9.925, 3.956, 3.48], [3.75, 6.387, 0.263], [1.657, 4.081, 3.838], [4.632, 0.083, 9.164], [0.316, 1.34, 3.698], [0.432, 5.743, 1.963], [6.784, 1.205, 2.56], [3.923, 10.639, 5.789], [7.817, 0.639, 0.031], [6.442, 0.947, 5.546], [9.314, 1.671, 1.951], [8.819, 8.483, 10.796], [3.05, 8.692, 4.587], [9.068, 7.21, 2.212], [0.231, 2.6, 6.057], [6.651, 1.655, 8.728], [8.744, 5.85, 10.192], [9.263, 8.976, 4.343], [6.937, 9.349, 6.107], [5.298, 7.324, 5.356], [5.119, 6.885, 2.473], [0.655, 8.056, 10.519], [4.535, 6.247, 8.634], [3.556, 4.714, 2.201], [0.734, 9.264, 6.087], [2.463, 4.102, 6.923], [5.771, 4.637, 10.185], [3.374, 4.057, 9.779], [3.608, 5.545, 4.665], [0.407, 5.067, 10.218], [5.499, 4.626, 6.566], [8.981, 0.6, 4.833], [6.913, 6.976, 7.351], [0.801, 0.468, 1.31], [7.949, 4.707, 7.972], [0.921, 6.975, 4.547], [6.296, 7.48, 10.468], [2.763, 8.905, 9.074], [2.229, 7.171, 6.932]], "Si": [[5.944, 6.839, 3.892], [0.906, 3.622, 7.134], [3.261, 4.247, 3.767], [0.118, 1.679, 2.111], [3.721, 6.299, 1.886], [4.321, 5.354, 9.967], [1.871, 10.283, 2.024], [3.851, 10.122, 4.249], [8.755, 7.476, 3.832], [8.095, 1.446, 9.438], [1.819, 7.953, 3.682], [6.006, 8.11, 6.614], [0.485, 4.333, 2.723], [1.613, 9.288, 10.157], [1.366, 1.059, 8.779], [8.048, 0.76, 1.616]], "Zr": [[5.718, 0.074, 7.276], [4.987, 0.458, 1.817], [2.651, 9.294, 6.955], [9.709, 4.379, 8.969], [7.271, 8.358, 1.308], [10.823, 6.948, 6.385], [1.564, 3.444, 10.489], [6.942, 5.954, 9.199], [3.615, 5.703, 6.663], [7.368, 10.234, 4.295], [5.577, 2.817, 5.657], [9.551, 2.566, 4.824], [10.748, 10.268, 4.608], [4.961, 8.928, 9.601], [7.599, 5.3, 5.979], [8.884, 9.327, 8.962], [4.61, 2.096, 9.42], [10.266, 6.73, 0.531]]}}, "run_times": ["melt and quench on the learned potential PET-MAD-S 1.6 (with VASP's single points, to correct its pressure), 6 runs (95 to 106 atoms): 4,956 to 6,791 s each on 4 vCPUs (AMD EPYC).", "r²SCAN+rVV10 relaxation in VASP, 6 runs (95 to 106 atoms): 185 to 439 s each on 16 vCPUs (AMD EPYC, Intel Xeon).", "r²SCAN response to a field in VASP, 4 runs (95 to 98 atoms): 809 to 1,829 s each on 16 vCPUs (AMD EPYC, Intel Xeon).", "r²SCAN+rVV10 force constants in VASP, 4 runs (95 to 98 atoms): 314 to 504 s each on 16 vCPUs (AMD EPYC, Intel Xeon).", "r²SCAN+rVV10 elastic constants in VASP, 6 runs (95 to 106 atoms): 431 to 699 s each on 16 vCPUs (AMD EPYC, Intel Xeon).", "HSE06 levels in VASP, 4 runs (95 to 98 atoms): 116 to 235 s each on 16 vCPUs (AMD EPYC).", "r²SCAN optical spectrum in VASP, 4 runs (95 to 98 atoms): 285 to 632 s each on 16 vCPUs (AMD EPYC, Intel Xeon)."]}